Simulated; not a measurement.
{"formula": "Zr2Mo4Zn3C3", "space_group": "C2/c", "property": "orbital make-up of the electronic states", "method": {"name": "r²SCAN, with Löwdin's projections of the states", "program": "our DFT code", "known_error": "In our tests on 61 crystals, our DFT code and VASP agreed within 0.05 eV on a centre and 1 point on a share nine times in ten, but another choice of orbitals often changes a share by 10 to 60% of itself, and typically moves a centre by 0.1 eV, or by 0.3 for an early metal's d and 0.7 for a metal's p."}, "notes": ["Our DFT code projects the states on free atoms' orbitals, made orthogonal by Löwdin's method, and our own script averages over energy, so counts and shares are approximate.", "A shell's centre is the mean energy of the middle 80% of its filled states, over all its element's atoms, and its marks are the means around their 10% and 90% points. Its count includes its share of the bonds, so a formally empty shell has one too.", "In our tests against measurement (in arXiv:1505.05245 and arXiv:2007.11150), r²SCAN put the d states of Zn and Cd 1.6 to 3.2 eV too high.", "Energies are from the Fermi level, and states are counted down to −17 eV. A shell may have gaps between its marks, so its centre is a mean and needn't be a level. Weight in a distant band can pull a mark far out, and the centre too.", "Densities of states are of both spins, and are converged to about 5%, except beside narrow peaks and in dips. Those at the Fermi level are averaged over about 0.1 eV, so beside a steep edge they take in its tail.", "The rest of the states lies in shells that aren't named, such as most elements' outer s, or in no orbital, as between the atoms. Most metals' empty p shells aren't projected on, so their neighbours' counts and shares take in part of that weight."], "structure": {"cell": {"a": 9.27, "b": 5.364, "c": 13.849, "beta": 103.44}, "sites": [["Zr", "8f", 0.0426, 0.0819, 0.8878], ["Mo", "8f", 0.1105, 0.4091, 0.0794], ["Mo", "8f", 0.2265, 0.4204, 0.4206], ["Zn", "4e", 0, 0.4275, 0.25], ["Zn", "8f", 0.2447, 0.1584, 0.2512], ["C", "4c", 0.25, 0.25, 0], ["C", "8f", 0.0831, 0.2486, 0.5]], "relaxed_in": "r²SCAN", "starting_structure": "a calculated one from the Open Quantum Materials Database"}, "values": {"filled_shells": {"Zr 4d": {"electrons_per_atom": 3.1, "centre_eV": -2.66, "lower_mark_eV": -7.4, "upper_mark_eV": -0.4}, "Mo 4d": {"electrons_per_atom": 5.3, "centre_eV": -3.28, "lower_mark_eV": -7.6, "upper_mark_eV": -0.7}, "Zn 3d": {"electrons_per_atom": 9.9, "centre_eV": -7.2, "lower_mark_eV": -7.6, "upper_mark_eV": -6.8}, "C 2p": {"electrons_per_atom": 3.1, "centre_eV": -4.99, "lower_mark_eV": -6.4, "upper_mark_eV": -2.9}}, "states_at_the_fermi_level_per_eV_per_atom": 0.47, "mean_states_per_eV_per_atom_in_ranges_from_the_fermi_level": {"−1.5 to 0 eV": 0.54, "−0.3 to 0 eV": 0.49, "0 to 0.3 eV": 0.41, "0 to 1.5 eV": 0.51}, "shares_at_the_fermi_level_percent": {"Mo 4d": 64, "Zr 4d": 20, "C 2p": 5, "Zn 3d": 1, "the rest": 11}, "states_at_the_fermi_level_per_eV_per_atom_of_its_element": {"Zr 4d": 0.56, "Mo 4d": 0.9, "Zn 3d": 0.019, "C 2p": 0.094}}, "ground_state": {"method": "r²SCAN", "program": "our DFT code", "energy_above_hull_meV_per_atom": 24, "magnetic_order": "none"}, "notes_on_the_results": {"notes": ["Within 1.5 eV of the Fermi level the density of states, per eV and atom and averaged over about 0.1 eV, is highest (0.67) at −1.45 eV. Within 1.5 eV of the Fermi level it is lowest (0.36) at +0.20 eV."]}, "run_times": {"this_property": ["Our DFT code, r²SCAN single point with density of states (24 atoms, 8×8×8 k-mesh, 15×15×15 k-mesh for the density of states): 10 min on 16 vCPUs (Intel Xeon)."]}}